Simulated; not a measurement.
{"formula": "Sr2MgSb2", "space_group": "Cmc2_1", "property": "point defect", "of": {"defect": "Te on Sb's site", "site": ["Sb", "4a", 0, 0.4364, 0.7891]}, "method": {"name": "HSE06 supercell at one k-point, with the atoms held where r²SCAN+rVV10 left them after a search in PBEsol, and corrected for its size", "program": "VASP 6.6.1, with our DFT code for the band gap and the permittivities, and pydefect 0.10.1 for the correction"}, "notes": ["Charges from +1 to −1 were calculated, in a supercell of 50 atoms whose images lie 12.2 Å apart. There, at one mean-value k-point, away from Γ, VASP relaxed eleven defect structures with PBEsol, and then, with r²SCAN+rVV10, the best at each charge that the defect held. A relaxation stops, often at its first step in the second functional, once it is predicted to gain under 4 meV more in the first or 8 meV in the second, and that gain is counted. One that runs out of steps may have up to 50 meV left. The size correction (after Kumagai and Oba) uses a static permittivity of 13.9 to 14.4 by axis. Of two sites it is on the one that is lowest at a charge of +1, by 0.01 eV in PBEsol. Its other charges were started only there, and on another site its levels may differ.", "Only the nearest neighbours are listed, so longer bonds may be left out.", "A shallow level's depth isn't the hybrid's own, since the model takes its mass and permittivity from the study in r²SCAN.", "The remaining notes are on the crystal's structure and ground state.", "Without spin–orbit coupling, a narrow gap in r²SCAN+rVV10 of a compound of Sb, Te, Hg or Tl can be too wide as well as too narrow.", "With spin–orbit coupling a gap in r²SCAN+rVV10 is usually too narrow, so it needn't be nearer the real one than the gap without."], "caution": "Some of these results are doubtful; see the notes after them.", "structure": {"cell": {"a": 4.766, "b": 17.834, "c": 7.938}, "sites": [["Sr", "4a", 0, 0.0293, 0], ["Sr", "4a", 0, 0.2027, 0.3264], ["Mg", "4a", 0, 0.4051, 0.1545], ["Sb", "4a", 0, 0.1713, 0.7423], ["Sb", "4a", 0, 0.4364, 0.7891]], "relaxed_in": "r²SCAN+rVV10", "starting_structure": "a calculated one, made by putting other elements into a structure from the Materials Project or the Crystallography Open Database and relaxing it with the learned potential PET-OMat"}, "values": {"host_band_gap_eV": 1.36, "stable_charges": [1, 0], "transition_levels": [{"charges": "+1/0", "above_valence_band_eV": 1.34, "below_conduction_band_eV": 0.02, "kind": "shallow donor"}]}, "ground_state": {"method": "r²SCAN+rVV10", "program": "our DFT code", "energy_above_hull_meV_per_atom": 0, "magnetic_order": "none"}, "notes_on_the_results": {"notes": ["VASP then ran HSE06 on two of the defect's structures and on the perfect cell, with the atoms held. Those are the states that were stable in r²SCAN or might become so, and the hybrid hasn't tested any other charge. The valence-band top is the perfect cell's highest level, moved by r²SCAN's step from its k-point to the true top, and the gap of 1.4 eV is HSE06's by our DFT code. These values leave out spin–orbit coupling, which narrows the ground state's gap by 0.16 eV.", "As the Fermi level rises through the gap, the defect's charge goes from +1 to 0. (+1/0) is shallow: no deeper state of its electron was found, and a hydrogen-like model with a calculated band mass of 0.31 free-electron masses binds it by roughly 0.021 eV. No negative state was found to be stable in the gap.", "Counting from the valence-band top, the study from r²SCAN+rVV10's energies, in the same gap, has (+1/0) shallow, about 0.021 eV from the conduction-band bottom by a hydrogen-like model.", "At a charge of +1, it has 2 Mg at 3.08 to 3.17 Å and 6 Sr at 3.37 to 3.54 Å, where Sb had 2 Mg at 2.95 to 3.02 Å and 6 Sr at 3.35 to 3.45 Å.", "In HSE06 some of the charge is in a band at a charge of 0, so that state is left out.", "At a charge of −1 the extra electrons spread widely from each of the search's usual starting structures that settled in PBEsol, whose conduction band lies too low. So four distorted starting structures were relaxed again at a k-point where that band lies 0.12 eV higher. None gave a settled structure with those electrons localised in the gap. A DX centre isn't ruled out.", "These further numbers aren't settled. A state at a charge of 0 isn't counted, since some of the charge is in a band. If it is counted, then by HSE06's own states, at +1 and 0, (+1/0) lies 0.38 eV inside the conduction band. The energy of so spread an electron depends on the cell. At its one k-point, the perfect crystal's lowest empty level lies 0.61 eV above the conduction-band bottom, and the electron gains up to 0.08 eV by exchange with itself."], "on_the_method": {"known_error": "Twenty donors' levels were 0.13 eV from measured ones on average, but the eight deeper than 0.1 eV were 0.3 off and the worst 1.2."}}, "run_times": {"this_property": ["Our DFT code, r²SCAN single point, 2 runs (10 atoms): 13 s (36 k-points) and 25 s (144 k-points) on 4 vCPUs (AMD EPYC).", "Our DFT code, r²SCAN single point with band energies, 3 runs (10 atoms, 36 k-points): from 17 s (bands at 11 k-points) to 43 s (bands at 62 k-points) on 4 vCPUs (AMD EPYC), summing to 80 s.", "Our DFT code, HSE06 single point with band energies (10 atoms, 48 k-points, bands at 2 k-points): 97 s on 16 vCPUs (Intel Xeon).", "Our DFT code, r²SCAN single point with band energies (10 atoms, 72 k-points, bands at 4 k-points): 14 s on 4 vCPUs (Intel Xeon).", "Our DFT code, r²SCAN DFPT Γ-point phonons, permittivity and Born charges with their ground state (10 atoms, 80 k-points, 270-point k-mesh for the density and further k-points of its own for the field's response): 3.3 min on 16 vCPUs (Intel Xeon).", "pydefect, finite-size charge corrections, 11 runs: 2 to 4 s each on 4 vCPUs, summing to 34 s.", "Its runs, timed or not, include those on the perfect crystal, and the semilocal search for the defect's structures."]}}